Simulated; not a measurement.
{"formula": "TlGaTe2", "space_group": "I4/mcm", "property": "relaxed structure and ground state", "method": {"name": "vdW-DF-cx", "program": "VASP 6.6.1", "in_general": "The crystal is relaxed with density functional theory in VASP, a plane-wave PAW code, using vdW-DF-cx, a nonlocal van der Waals functional, with spin. DFT starts from a learned potential's guess (PET-MAD or PET-OMat) where that lies near the starting structure, and from the starting structure too where the guess goes far. A few collinear magnetic orders are tried wherever a moment survives, and the relaxation keeps the starting symmetry unless such an order lowers it. All this is at 0 K, for perfectly ordered crystals, without zero-point energy, spin–orbit coupling or a Hubbard U. VASP gives the energies, forces and stresses, and our own optimiser moves the atoms and the cell, with the stress corrected for the finite cutoff.", "as_run": ["These runs have the PAW file Te_sv_GW, which has Te's 4s, 4p and 4d shells in the valence, though most of our runs in VASP freeze those."], "caveats": ["Spin–orbit coupling, which is left out, may narrow or close this gap. In our tests on 202 insulators with thallium, pooled over methods from PBE and r²SCAN to hybrids and G₀W₀, it took 0.15 eV off the gap in the median, and up to 1.0."]}, "values": {"volume_Å3_per_atom": 29.84, "density_g_per_cm3": 7.36, "formation_energy_eV_per_atom": -0.349, "band_gap_eV": 0.15, "least_direct_gap_eV": 0.34, "magnetic_order": "none"}, "structure": {"cell": {"a": 8.365, "c": 6.823}, "sites": [["Tl", "4a", 0, 0, 0.25], ["Ga", "4b", 0, 0.5, 0.25], ["Te", "8h", 0.1733, 0.6733, 0]], "relaxed_in": "vdW-DF-cx", "starting_structure": "a measured one from the Crystallography Open Database", "before_relaxation": {"space_group": "I4/mcm", "cell": {"a": 8.429, "c": 6.865}, "sites": [["Tl", "4a", 0, 0, 0.25], ["Ga", "4b", 0, 0.5, 0.25], ["Te", "8h", 0.17, 0.67, 0]]}}, "measured": ["Measured at an unlisted temperature: a = 8.429 Å and c = 6.865 Å (Müller et al., Zeitschrift für anorganische und allgemeine Chemie 398, 207, 1973; COD 1527851). The relaxed volume is 2.1% smaller. In the measured cell, the relaxed fractional coordinates put every atom within 0.04 Å of its measured place."], "notes_on_the_results": {"notes": ["Relaxed TlGaTe₂: space group I4/mcm, 8 atoms in the primitive cell, 29.84 Å³ per atom, 7.36 g/cm³", "Neighbours: Tl has 2 Tl at 3.41 Å and 8 Te at 3.53 Å. Ga has 4 Te at 2.67 Å [GaTe₄ tetrahedron, angles 100 to 114°]. Te has 2 Ga at 2.67 Å (80° apart) and 4 Tl at 3.53 Å. The shortest Ga–Ga distance is 3.41 Å.", "Formation energy: −0.349 eV per atom, from hcp Tl (space group P6_3/mmc), α-Ga (space group Cmce) and trigonal Te (space group P3_121).", "Magnetism: no moments survive from a start with parallel spins.", "Band gap (vdW-DF-cx): 0.15 eV, indirect, from the zone-boundary point k = (1, 0, 0) to a point near k = (0.5, 0.5, 0.26). The least direct gap is 0.34 eV, at a point near k = (0.99, 0, 0.14). Spin–orbit coupling, which is left out, may narrow or close this gap. In our tests on 202 insulators with thallium, pooled over methods from PBE and r²SCAN to hybrids and G₀W₀, it took 0.15 eV off the gap in the median, and up to 1.0. Here k is in the reciprocal axes of the conventional cell.", "These runs have the PAW file Te_sv_GW, which has Te's 4s, 4p and 4d shells in the valence, though most of our runs in VASP freeze those."]}, "run_times": {"this_calculation": ["VASP, vdW-DF-cx single point (8 atoms, 3×3×3 k-mesh, spin-polarised, light settings): 2.3 min on 16 vCPUs (AMD EPYC).", "The learned potential PET-OMat, finite-difference Hessian to precondition DFT's relaxation, 3 runs (8 atoms): 8 to 13 s each on 4 vCPUs, summing to 30 s.", "VASP, vdW-DF-cx relaxation, 3 runs (8 atoms): from 4.1 min (45 k-points, 3 steps) to 6.5 min (96 k-points, 3 steps) on 16 vCPUs (AMD EPYC), summing to 15 min.", "VASP, vdW-DF-cx single point with band energies (8 atoms, 96 k-points, bands at 165 k-points): 8.2 min on 16 vCPUs (AMD EPYC).", "Together these used 6.8 vCPU-hours."]}}